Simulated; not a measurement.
{"material": "amorphous Sn₇₈In₁₇Si₅ oxide", "nominal_atomic_percent": {"In": 5.83, "O": 65.69, "Si": 1.72, "Sn": 26.76}, "how_its_cells_were_made": "The learned potential PET-MAD-S 1.6 cooled 6 melts of about 101 atoms (starting temperature 3400 to 3800 K) at 74 to 83 K/ps, with its pressure corrected to DFT's, to 45% of their starting temperature, and then to 300 K in a few ps. VASP, in r²SCAN+rVV10 without spin, then relaxed each glass's atoms and volume at 0 K. Springs kept the hot anions from pairing. So fast a quench leaves more disorder than a real glass has, and the composition may really crystallise or unmix.", "cells": 6, "density": {"method": "The volume that VASP's r²SCAN+rVV10 gave after the learned potential's quench.", "known_error": "It was 4% from the measured density (root mean square) in 45 oxide glasses and dense films.", "g_per_cm3": 6.4}, "thermal_conductivity": {"method": "Calculated by the harmonic theory of Allen and Feldman, in r²SCAN+rVV10 without spin, by our plane-wave PAW DFT code. That relaxed each cell's atoms again at its volume, to 0.003 eV/Å, and found its force constants by perturbation theory, at 500 eV and Γ. They were interpolated to 4×4×4 wavevectors, with the long-ranged forces of the Born charges. A mode's diffusivity sums its couplings to the others by the heat flux, and we gave that sum's delta function a Gaussian's standard deviation of 1.1 meV, which is four spacings of the lower half of the modes. The modes have Bose–Einstein statistics, and the structure is frozen at every temperature. Anharmonicity, the long free paths of sound waves, any electrons' heat and a film's interfaces are left out.", "known_error": "It usually reads low, and it failed its check on films. For about 55 bulk oxide glasses at room temperature, it gave a median 0.8 of the measured value, and 0.65 to 1.1 for eight in ten. About a quarter of those were measured as diffusivities, which we multiplied by our own heat capacities. For 19 oxide and nitride films the median was 0.8 too, but that range was 0.5 to 1.6, and it predicted the changes between one laboratory's films no better than assuming none. In–Zn and In–Ga–Zn oxides read 0.45 to 0.75, and no oxide of Hf or Zr could be checked. Other temperatures are nearly unchecked, and the cold values can be much lower still, as Si₃N₄'s was at 100 K.", "numerical_tests": "In tests on three to fourteen oxide cells each, other k-points, a higher cutoff or HSE06 moved the value at 300 K by under 2%. Twice the atoms moved Al₂O₃'s by 2%, and SiO₂'s by −1 ± 8%. VASP's force constants, with our own sum, agreed within 3% in two cells.", "at_300_k_w_per_m_k": 0.774, "its_standard_error_over_the_cells": 0.01, "by_cell_at_300_k_w_per_m_k": {"1": 0.76, "2": 0.806, "3": 0.792, "4": 0.733, "5": 0.766, "6": 0.785}, "thermal_diffusivity_at_300_k_mm2_per_s": 0.32, "by_temperature_w_per_m_k": {"100 K": 0.418, "150 K": 0.559, "200 K": 0.657, "250 K": 0.726, "300 K": 0.774, "400 K": 0.833, "500 K": 0.865, "600 K": 0.885}}, "minimum_thermal_conductivity": {"method": "Cahill and Pohl's formula, for comparison, with the speeds of sound from Voigt's averages of VASP's r²SCAN+rVV10 elastic constants. For those a learned potential proposed how the ions follow a strain.", "known_error": "For about 75 oxides and nitrides, the value at 300 K was a median 1.0 times the measured one, and 0.7 to 1.6 for eight in ten. Such cells' Young's moduli average about a fifth under the measured ones, so the speeds are probably a tenth low.", "longitudinal_and_transverse_speeds_km_per_s": [5.24, 2.69], "at_300_k_w_per_m_k": 0.96, "at_high_temperature_w_per_m_k": 1.1}, "thermodynamics": {"method": "Our harmonic sums over the same r²SCAN+rVV10 modes of our DFT code, at constant volume.", "known_error": "They weren't checked against measurements. They leave out anharmonicity, expansion, the glass transition and the configurational entropy.", "heat_capacity_j_per_g_k": {"100 K": 0.157, "150 K": 0.235, "200 K": 0.297, "250 K": 0.343, "300 K": 0.377, "400 K": 0.422, "500 K": 0.447, "600 K": 0.463}, "vibrational_entropy_at_300_k_j_per_k_and_mole_of_atoms": 19.7, "zero_point_energy_mev_per_atom": 69.5}, "vibrations": {"method": "Our sums over the same harmonic r²SCAN+rVV10 modes and Allen–Feldman diffusivities of our DFT code, with the cells pooled. A participation ratio is 1 where all atoms share a mode's energy equally.", "known_error": "They weren't checked against measurements. In four cells of various glasses, VASP's wavenumbers agreed within about 5 cm⁻¹ (root mean square). So small a cell describes the lowest band poorly, and overstates a localised mode's participation ratio.", "columns": ["per cent of the modes", "their mean diffusivity in mm²/s", "per cent of the conductivity at 300 K", "their mean participation ratio at Γ", "per cent of the infrared intensity at Γ, by the Born charges of every cell"], "by_wavenumber_per_cm": {"0 to 100": [8.6, 0.582, 20.7, 0.26, 1.2], "100 to 200": [19.6, 0.42, 32.8, 0.34, 5.8], "200 to 300": [17.2, 0.285, 18.3, 0.38, 14.2], "300 to 400": [12.0, 0.205, 8.1, 0.29, 16.2], "400 to 500": [12.7, 0.235, 8.5, 0.28, 20.8], "500 to 600": [11.2, 0.247, 6.7, 0.26, 19.6], "600 to 700": [9.6, 0.202, 3.9, 0.19, 10.3], "700 to 800": [6.2, 0.096, 1.0, 0.09, 5.3], "800 to 900": [1.8, 0.034, 0.1, 0.03, 2.8], "900 to 1000": [0.6, 0.031, 0.0, 0.03, 2.1], "1000 to 1100": [0.4, 0.027, 0.0, 0.02, 1.3], "1100 to 1200": [0.1, 0.012, 0.0, 0.02, 0.5]}}, "dielectric_response": {"method": "Perturbation theory in r²SCAN+rVV10 by our DFT code, on a shifted 2×2×2 mesh, with the ions' part from the harmonic modes at Γ. One soft mode can dominate that part in a cell, so these are medians over every cell.", "known_error": "These weren't themselves checked against measurements. In 356 oxide cells both constants were a median 2% above those of a method in VASP, whose static constant erred by about 25% against measured oxides. That one was 1.6 to 1.8 times too high for five of nine films with much La or Zr, and only 0.4 to 0.6 of the four highest measured constants, those of Nb₂O₅, SrTa₂O₆, LaLuO₃ and a bismuth borate.", "electronic_dielectric_constant": 4.2, "static_dielectric_constant": 14.7, "mean_born_charges_e": {"In": 3.37, "O": -2.06, "Si": 3.43, "Sn": 4.1}}, "run_times": ["r²SCAN+rVV10 relaxation, perturbation theory with a field and Allen–Feldman sums in our DFT code, 6 runs (99 to 102 atoms): 515 to 849 s each on 16 vCPUs (AMD EPYC)."]}